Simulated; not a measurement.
{"reaction": "W(CO)5(NMe3) → W(CO)4(NMe3) + CO", "what": "Loss of CO from pentacarbonyl(trimethylamine)tungsten as a neutral molecule, in the gas", "ligands": {"CO": "carbonyl", "NMe3": "trimethylamine"}, "about": "Each species is calculated as one uncharged molecule in vacuum, in its lowest form found, whatever its form in a real solid, liquid or vapour. Molecules are chosen to fill series, and some have never been made.", "series": ["Loss of CO from M(CO)5(NMe3) as a neutral molecule, in the gas", "Loss of CO from W(CO)5Z (Z neutral) as a neutral molecule, in the gas"], "method": {"program": "The DFT code, in Gaussian basis sets, with all electrons and scalar relativity (X2C).", "structures": "Shapes, conformers and spins were searched with the learned potential OrbMol-v2. The lowest few of each spin were then relaxed in PBE0-D3(BJ), which also gave the harmonic vibrations. That used x2c-TZVPPall on C and H, and the energies' basis on other atoms.", "energies": "Single points on those structures, each with a search for lower electronic states, in x2c-TZVPPall (quadruple zeta from K on) with added diffuse functions, and with no counterpoise correction. Open shells are unrestricted, and so is a singlet where that lowers it. Each species has the spin that is lowest in ωB97M-V, which is the main method. ωB97M(2) is a double hybrid. Its second-order term can fail badly for a partly filled d shell, above all in the first row.", "CCSD(T)": "On restricted Hartree–Fock orbitals, in x2c-TZVPPall, plus MP2's change on going to x2c-QZVPPall with added diffuse functions. Hf to Hg instead have cc-pwCVTZ-PP and cc-pwCVQZ-PP, with core potentials. The valence is correlated, with any shells just under it, and the rest is frozen. It isn't extrapolated to a complete basis.", "thermal_terms": "An ideal gas at 1 bar, of rigid rotors with PBE0-D3(BJ)'s unscaled harmonic vibrations. The entropy of modes under about 100 cm⁻¹ is damped by Grimme's formula. Only one conformer counts, so entropies and free energies of floppy molecules are rough. All the methods share these terms, and the spin–orbit shift.", "charges_and_bond_orders": "Intrinsic charges and spin populations come from the DFT code's own form of intrinsic atomic orbitals, and bond orders are Wiberg–Mayer indices in similar orbitals.", "spin_orbit_coupling": "Its shift is that of self-consistent two-component PBE0, in a triple-zeta basis with spin–orbit core potentials on heavy atoms. A light degenerate radical has its first-order lowering instead, and a free F, Cl or Br atom has its hydride's shift plus that lowering (an atom's from the DFT code's built-in PBE atom)."}, "check_against_measurements": "On 25 measured binding enthalpies of neutral ligands (mostly CO on transition metals, and amines and ethers on group 13), ωB97M-V is off by a mean of 13 kJ/mol (12%), and misses the marks that were set beforehand. Its changes between like molecules are 52% off, and 23 of the 27 clear ones have the right sign. The other methods' mean errors are PBE0-D3(BJ) 14% (a miss), r²SCAN-D4 17% (a miss), ωB97M(2) 27% (a miss), CCSD(T) 9.9% on 18. CCSD(T)'s leaves out 2 cases with a free Cu atom or opposed spins, withheld by a rule made after this check showed that such values can be far off.", "check_of_the_search": "Of 139 random reactions that were searched again, with 2.5 times the effort and other random starts, 0 of 263 species and 2 of 32 saddles came out over 4 kJ/mol lower. The largest fall in a barrier was 41 kJ/mol (13%). The reaction enthalpies moved by a mean of 0.1 kJ/mol (0.04%). That leaves out 1 whose repeat hadn't ended.", "products_less_reactants": {"enthalpy_at_298_K_kJ_per_mol": {"ωB97M-V": 161.9, "PBE0-D3(BJ)": 179.1, "r²SCAN-D4": 183.7, "ωB97M(2)": 172.1, "CCSD(T)": 160.8}, "agreement": "The 5 values agree on its sign. They span 23 kJ/mol, or 14% of ωB97M-V's.", "its_parts_kJ_per_mol": {"ωB97M-V electronic energy": 169.7, "spin–orbit shift": -0.7, "PBE0-D3(BJ) zero-point energy": -10.4, "heating to 298 K": 3.3}, "PBE0-D3(BJ)_entropy_at_298_K_J_per_mol_K": 160, "ωB97M-V_Gibbs_energy_at_1_bar_kJ_per_mol": {"298 K": 114, "500 K": 81, "700 K": 48}, "D3(BJ)_dispersion's_part_of_PBE0's_value_kJ_per_mol": 13.5}, "the_broken_bond_in_PBE0-D3(BJ)": {"ligand": "CO", "distances_Å": {"W–C": 2.034}, "bond_order": 0.87, "relaxed_force_constant_N_per_m": 246, "ligand's_intrinsic_charge_e": -0.09, "ligand's_Bader_charge_e": -0.32, "electronic_energy_to_part_the_unrelaxed_fragments_kJ_per_mol": 222, "their_relaxation_afterwards_kJ_per_mol": {"the rest": -33, "the ligand": -2}}, "ceilings_on_the_rate": {"method": "A rough ceiling, as no path was searched: the equilibrium constant, times the rate at which the two products would rejoin if every collision of hard spheres 5 Å across did so, and at most kT/h. A barrier to rejoining, a change of spin or the need to line up makes the real rate lower, perhaps by powers of ten. It's the forward rate alone, in the high-pressure limit, so a small molecule at a reactor's pressure can be far slower, and a surface far faster. The rates aren't checked against measurements, and an error of 10 kJ/mol changes one 8-fold at 300 °C. The methods share their entropies, whose error can be tenfold too, and isn't in the spread.", "200 °C": {"log10_of_the_rate_per_s": {"ωB97M-V": 0.4, "PBE0-D3(BJ)": -1.5, "r²SCAN-D4": -2.0, "ωB97M(2)": -0.7, "CCSD(T)": 0.6}, "spread_across_methods_in_powers_of_ten": 2.5, "in_ωB97M-V": {"set_by": "the products' parting", "ΔH_kJ_per_mol": 161, "log10_of_the_prefactor_of_exp(−ΔH/RT)_per_s": 18.2}}, "300 °C": {"log10_of_the_rate_per_s": {"ωB97M-V": 3.5, "PBE0-D3(BJ)": 2.0, "r²SCAN-D4": 1.6, "ωB97M(2)": 2.6, "CCSD(T)": 3.6}, "spread_across_methods_in_powers_of_ten": 2.1, "in_ωB97M-V": {"set_by": "the products' parting", "ΔH_kJ_per_mol": 160, "log10_of_the_prefactor_of_exp(−ΔH/RT)_per_s": 18.1}}, "400 °C": {"log10_of_the_rate_per_s": {"ωB97M-V": 5.7, "PBE0-D3(BJ)": 4.4, "r²SCAN-D4": 4.0, "ωB97M(2)": 4.9, "CCSD(T)": 5.8}, "spread_across_methods_in_powers_of_ten": 1.8, "in_ωB97M-V": {"set_by": "the products' parting", "ΔH_kJ_per_mol": 159, "log10_of_the_prefactor_of_exp(−ΔH/RT)_per_s": 18.0}}}, "species": [{"species": "W(CO)5(NMe3)", "name": "pentacarbonyl(trimethylamine)tungsten", "formula": "C8H9NO5W", "spin": "singlet", "spins_tried": ["singlet", "triplet", "quintet"], "starts_relaxed": {"by the learned potential": 36, "by DFT, until clearly higher": 3}, "in_PBE0-D3(BJ)": {"bonds_to_the_centre": [{"ligand": "CO", "count": 1, "distances_Å": {"W–C": 1.97}, "bond_order": 1.08, "relaxed_force_constant_N_per_m": 339, "ligand's_intrinsic_charge_e": -0.09}, {"ligand": "CO", "count": 4, "distances_Å": {"W–C": 2.034}, "bond_order": 0.87, "relaxed_force_constant_N_per_m": 246, "ligand's_intrinsic_charge_e": -0.09}, {"ligand": "NMe3", "count": 1, "distances_Å": {"W–N": 2.379}, "bond_order": 0.27, "relaxed_force_constant_N_per_m": 104, "ligand's_intrinsic_charge_e": 0.2}], "angles_degrees": {"C–W–C": [87, 88, 89, 90, 91, 175, 176], "C–W–N": [90, 92, 93, 94, 178]}, "centre's_charge_e": {"intrinsic": 0.24, "Bader": 1.55}, "dipole_moment_D": 6.6, "highest_filled_level_eV": -6.23, "orbital_gap_eV": 4.32, "zero_point_energy_kJ_per_mol": 435.5, "entropy_at_298_K_J_per_mol_K": 566, "strongest_harmonic_infrared_bands_[cm⁻¹,km/mol]": [[398, 119], [1507, 85], [2038, 5695], [2171, 115], [3021, 156]], "atoms_Å": "W 0.000 0.000 0.000; C -1.193 -1.110 -1.107; O -1.887 -1.761 -1.751; C -1.653 0.588 1.029; O -2.622 0.884 1.558; C 0.219 -1.594 1.245; O 0.303 -2.520 1.911; C 1.540 -0.657 -1.155; O 2.357 -1.057 -1.847; C -0.317 1.514 -1.320; O -0.537 2.325 -2.095; C 1.727 2.604 0.772; N 1.460 1.287 1.367; C 0.877 1.498 2.699; C 2.747 0.599 1.542; H 2.179 2.478 -0.210; H 2.410 3.181 1.408; H 0.794 3.154 0.664; H 0.667 0.537 3.165; H -0.052 2.056 2.611; H 1.572 2.061 3.335; H 2.586 -0.379 1.990; H 3.407 1.186 2.193; H 3.231 0.468 0.576"}}, {"species": "W(CO)4(NMe3)", "name": "tetracarbonyl(trimethylamine)tungsten", "formula": "C7H9NO4W", "spin": "singlet", "spins_tried": ["singlet", "triplet", "quintet"], "starts_relaxed": {"by the learned potential": 58, "by DFT, until clearly higher": 7}, "in_PBE0-D3(BJ)": {"bonds_to_the_centre": [{"ligand": "CO", "count": 2, "distances_Å": {"W–C": 2.02}, "bond_order": 0.92, "relaxed_force_constant_N_per_m": 253, "ligand's_intrinsic_charge_e": -0.13}, {"ligand": "CO", "count": 1, "distances_Å": {"W–C": 1.916}, "bond_order": 1.34, "relaxed_force_constant_N_per_m": 395, "ligand's_intrinsic_charge_e": -0.11}, {"ligand": "CO", "count": 1, "distances_Å": {"W–C": 1.952}, "bond_order": 1.16, "relaxed_force_constant_N_per_m": 342, "ligand's_intrinsic_charge_e": -0.12}, {"ligand": "NMe3", "count": 1, "distances_Å": {"W–N": 2.302}, "bond_order": 0.28, "relaxed_force_constant_N_per_m": 119, "ligand's_intrinsic_charge_e": 0.21}], "angles_degrees": {"C–W–C": [86, 87, 170], "C–W–N": [95, 116, 158]}, "centre's_charge_e": {"intrinsic": 0.27, "Bader": 1.45}, "dipole_moment_D": 8.99, "highest_filled_level_eV": -5.84, "orbital_gap_eV": 3.55, "zero_point_energy_kJ_per_mol": 411.7, "entropy_at_298_K_J_per_mol_K": 529, "strongest_harmonic_infrared_bands_[cm⁻¹,km/mol]": [[1504, 103], [1992, 1293], [2013, 3148], [2130, 227], [3020, 127]], "atoms_Å": "W 0.000 0.000 0.000; C 0.110 1.872 -0.750; O 0.258 2.891 -1.255; C -0.032 -0.607 -1.817; O -0.089 -0.974 -2.912; C 0.162 -1.944 0.524; O 0.340 -3.058 0.731; C 1.947 -0.020 -0.142; O 3.099 -0.018 -0.182; C -1.644 0.727 2.327; N -2.058 0.299 0.985; C -2.863 -0.925 1.084; C -2.878 1.349 0.366; H -1.055 -0.062 2.799; H -1.047 1.639 2.255; H -2.512 0.935 2.963; H -3.109 -1.276 0.083; H -2.297 -1.700 1.595; H -3.791 -0.729 1.636; H -3.806 1.493 0.932; H -3.121 1.061 -0.655; H -2.324 2.285 0.341"}}, {"species": "CO", "name": "carbon monoxide", "formula": "CO", "smiles": "[C-]#[O+]", "spin": "singlet"}], "run_times": ["search over shapes, conformers and spins, with the learned potential OrbMol-v2, 3 runs (2 to 24 atoms): 11 to 423 s each on 4 vCPUs (AMD EPYC, Intel Xeon).", "PBE0-D3(BJ) relaxations and vibrations, in the DFT code, 2 runs (22 to 24 atoms): 1,637 to 2,123 s each on 16 vCPUs (AMD EPYC).", "single points in four functionals, with PBE0's charges and bond orders, in the DFT code, 2 runs (22 to 24 atoms): 302 to 441 s each on 16 vCPUs (AMD EPYC).", "PBE0-D3(BJ) relaxations and vibrations, in the DFT code (2 atoms): 6 s on 4 vCPUs (AMD EPYC).", "single points in four functionals, with PBE0's charges and bond orders, in the DFT code (2 atoms): 9 s on 4 vCPUs (AMD EPYC).", "PBE0 single points without and with spin–orbit coupling, in the DFT code, 2 runs (22 to 24 atoms): 33 to 71 s each on 8 vCPUs (AMD EPYC).", "CCSD(T) in a triple-zeta basis, and MP2 in a quadruple-zeta one, in the DFT code, 2 runs (22 to 24 atoms): 48 to 79 s each on one H200.", "PBE0 single points without and with spin–orbit coupling, in the DFT code (2 atoms): 3 s on 4 vCPUs (AMD EPYC).", "CCSD(T) in a triple-zeta basis, and MP2 in a quadruple-zeta one, in the DFT code (2 atoms): 3 s on 4 vCPUs (AMD EPYC).", "PBE0-D3(BJ) single points of the two unrelaxed fragments, in the DFT code (22 atoms): 77 s on 8 vCPUs (AMD EPYC)."]}